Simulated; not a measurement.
{"formula": "Ca10Al6Ge9", "space_group": "R-3m", "property": "surface energy and band edges", "of": {"face": "(1 0 -1 1)", "terminations": ["Al, with Ca2Al2 at 0.32 Å beneath it as cut", "2 Ca, with 3 Ge at 1.50 Å beneath it as cut"]}, "method": {"name": "r²SCAN on a slab", "program": "dft"}, "notes": ["The slab's two sides differ, so its energy and stress are their means, and any pair of numbers is in the order of the terminations.", "The slab is bare and stoichiometric. A learned potential (PET-OMat) chose its cut."], "caution": "Some of these results are doubtful; see the notes after them.", "structure": {"cell": {"a": 13.879, "c": 21.024}, "sites": [["Ca", "3a", 0, 0, 0], ["Ca", "3b", 0, 0, 0.5], ["Ca", "18f", 0.2917, 0, 0], ["Ca", "18g", 0.2916, 0, 0.5], ["Ca", "18h", 0.098, 0.902, 0.2464], ["Al", "18h", 0.0705, 0.9295, 0.6445], ["Al", "18h", 0.096, 0.904, 0.8733], ["Ge", "18h", 0.1065, 0.8935, 0.0978], ["Ge", "18h", 0.1082, 0.8918, 0.4038], ["Ge", "18h", 0.1344, 0.8656, 0.7558]], "relaxed_in": "r²SCAN", "starting_structure": "a calculated one from the Materials Project", "slab": {"atoms": 100, "thickness_A": 20.9, "surface_cell": {"a": 10.65, "b": 10.65, "gamma": 98.6}}}, "values": {"mean_surface_energy_J_per_m2": null, "ionisation_energy_eV": null, "electron_affinity_eV": null}, "ground_state": {"method": "r²SCAN", "program": "dft", "energy_above_hull_meV_per_atom": 0, "magnetic_order": "none"}, "notes_on_the_results": {"notes": ["As cut, the slab seems to have an electric field inside, from a polar cut or from charge that passes between its sides, and it wasn't relaxed. Another termination of this face needn't have one. Such a field tilts a slab's levels, and makes its energy depend on its thickness. So its figures are unreliable, and none is given as a value.", "The cut breaks 9.8 Ca–Ge (2.89 to 3.30 Å) and 3.6 Al–Ge (2.50 to 2.64 Å) bonds per nm², besides 10.7 Ca–Al (3.11 to 3.50 Å), 7.1 Ca–Ca (3.40 to 4.05 Å), 3.6 Ca–Ge (3.54 Å) and 1.8 Al–Al (2.93 Å) contacts, for the two new faces together.", "The remaining notes are on the crystal's structure and ground state.", "In r²SCAN, a gap as narrow as this crystal's is often half the real one, or less."], "on_the_method": {"known_error": "None applies, since it gives no value."}}, "run_times": {"this_property": ["The learned potential PET-OMat, first guess at the structure, which DFT may not use (50 atoms): 8 s on 4 vCPUs (Intel Xeon).", "The learned potential PET-OMat, screening and relaxations of candidate slabs, 4 runs: from 94 s (at most 128 atoms, 1 face) to 4.2 min (at most 200 atoms, 7 faces) on 16 vCPUs, summing to 13 min.", "r²SCAN relaxation in a fixed cell, 6 runs (cell with vacuum): from 1.9 min (100 atoms, 6 k-points, 6 steps) to 7.7 min (100 atoms, 6 k-points, 8 steps) on 16 vCPUs, summing to 28 min.", "r²SCAN relaxation in a fixed cell (200 atoms, 8 k-points, cell with vacuum, 7 steps): 13 min on 32 vCPUs (Intel Xeon).", "r²SCAN single point, 17 runs: from 16 s (50 atoms, 36 k-points) to 7.3 min (100 atoms, 18 k-points, cell with vacuum) on 16 vCPUs, summing to 33 min.", "r²SCAN single point, 2 runs (200 atoms, 18 k-points, cell with vacuum): 10 to 16 min each on 32 vCPUs (Intel Xeon).", "r²SCAN single point with band energies, 3 runs: from 27 s (50 atoms, 3×3×3 k-mesh, bands at 1 k-point) to 5.0 min (150 atoms, 9 k-points, bands at 12 k-points, cell with vacuum) on 16 vCPUs, summing to 9.5 min.", "HSE06 single point with band energies (50 atoms, 9 k-points, bands at 2 k-points): 1.7 min on 32 vCPUs (Intel Xeon).", "HSE06 single point with band energies, 2 runs (50 atoms, 9 k-points, bands at 3 k-points): 56 to 75 s each on 32 vCPUs (AMD EPYC).", "HSE06 single point, 3 runs (100 atoms, cell with vacuum): from 3.0 min to 6.4 min (both of those: 2 k-points) on 16 vCPUs, summing to 14 min.", "Together these used 49 vCPU-hours.", "These runs were for 4 cuts of its faces together."]}}